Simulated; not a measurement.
{"material": "amorphous AlN on Si", "family": "amorphous insulators on silicon, germanium and other cubic channels", "design": {"channel": "Si", "host": "Al", "guest": null, "share": 0.2, "nitrogen": 1}, "what": "one periodic stack of amorphous AlN and Si(001), with two interfaces", "formula": "Al83N93OSi88", "method": "A stack is periodic, with two abrupt interfaces on Si(001), and has no native oxide, interlayer, hydrogen or fixed charge. The insulator has just enough extra anions to take the electrons of the faces' cut bonds. The insulator was melted and quenched between the faces by the learned potential PET-MAD, with every mass set to 25 u, under restraints that keep the channel whole, its back bonds free of anions, the anions apart and the film unpolarised. Then r²SCAN relaxed it for up to about eight steps at one k-point, with the channel's inner planes held, and lined up the two sides by the potentials at their atoms. The insulator's edges are medians over 6 cells of the glass alone, which PET-MAD quenched and r²SCAN relaxed. They are from PBE0 with 1/ε∞ of exact exchange, in one snapshot of PET-MAD's zero-point and 300 K vibrations. The channel's edges are HSE06's at r²SCAN's lattice, with the valence edge raised as spin–orbit coupling raises r²SCAN's. The code is our DFT code, but for the channel's lattice and spin–orbit shift and the glass's ε∞, which are VASP's.", "check_against_measurements": {"summary": "This method failed its check, against internal photoemission from one group on 12 channels and photoemission from seven groups on silicon. Between channels, a change in the insulator's conduction edge over the channel's valence edge was 0.68 eV off (root mean square), where 0.5 was allowed and predicting no change gives 0.70. A change of insulator was 0.69 eV off for electrons, against 0.64, and 0.87 for holes, against 0.92. Without silica, both were about twice as far off as predicting no change. Against internal photoemission, the conduction edges of insulators other than silica lay 0.5 eV too low on silicon, on average, and 0.5 eV too high on germanium. Barriers for holes were 0.7 eV too high on average, and Al₂O₃'s and HfO₂'s on silicon 0.9 to 2.3 eV too high. Nine of the alloy channels weren't compared, SiGe among them. The channel's gap, which the barrier for electrons subtracts, is unchecked, as are the density, the permittivity and the bonds.", "properties": {}}, "caveats": ["The potential feels no long-range field, and it sets where the ions near the interface end up, and so the interface's dipole. Melting eight pairs again in r²SCAN moved their mean barriers by up to 0.7 eV, and the standard errors leave that out.", "A stack has a gap if r²SCAN gives it over 0.3 eV at its one k-point. The others are averaged in, and the mean is unsound if they are the majority.", "By our own rule, a cell is partly crystallised if its cations' strongest Bragg peak is over half a perfect crystal's. Glassy ones have 0.15 to 0.4 of it, and some lie between.", "The hybrid's gaps of these glasses can miss those of real films by about 2 eV either way. Silica's is 9.9 eV against a measured 8.9 (Afanas'ev and Stesmans, 2000)."], "why_null": "On silicon, melts by this potential put the conduction edges of Al₂O₃, AlN and ZrO₂ 0.9 to 1.7 eV below those from internal photoemission, so such melts' barriers are left null where the cations are mostly Al or mostly Zr.", "against_photoemission": "In this design's mean, the insulator's conduction edge over the channel's valence edge is 1.86 eV below one group's measured value, and the barrier for holes is 0.30 eV below what follows from that group's gap of the insulator.", "this_stack": {"electron_barrier_ev": null, "hole_barrier_ev": null, "r2scan_gap_at_one_k_point_ev": 0.305}, "mean_of_all_stacks": {"electron_barrier_ev": null, "hole_barrier_ev": null, "percent_with_a_gap": 50.0}, "partly_crystallised": false, "strongest_bragg_peak_of_the_cations": 0.15, "mean_atom_of_the_channel_faces": {"bonds_to_insulator_anions": 1.938, "bonds_to_insulator_cations": 0.688, "bonds_along_the_face": 0.0, "share_with_under_four_bonds": 0.0}, "largest_force_left_ev_angstrom": 0.099, "quench_ps": 13.8, "structure_from_learned_potential": {"lattice_angstrom": [[10.88, 0.0, 0.0], [0.0, 10.88, 0.0], [0.0, 0.0, 32.882]], "sites_fractional": [["Si", 0.9734, 0.996, 0.4179], ["Si", 0.2958, 0.2697, 0.4274], ["Si", 0.951, 0.4841, 0.4179], ["Si", 0.2478, 0.8086, 0.4174], ["Si", 0.5496, 0.0473, 0.4157], ["Si", 0.7546, 0.2599, 0.4076], ["Si", 0.4993, 0.4827, 0.4223], ["Si", 0.7779, 0.7839, 0.4106], ["Si", 0.1307, 0.3795, 0.3841], ["Si", 0.3866, 0.1393, 0.3757], ["Si", 0.1193, 0.8985, 0.3709], ["Si", 0.3789, 0.6437, 0.3825], ["Si", 0.6207, 0.384, 0.3702], ["Si", 0.8795, 0.1297, 0.3694], ["Si", 0.6351, 0.8932, 0.3717], ["Si", 0.8733, 0.6292, 0.3699], ["Si", 0.0136, 0.2582, 0.3338], ["Si", 0.2585, 0.0117, 0.3323], ["Si", 0.0049, 0.7552, 0.3313], ["Si", 0.2525, 0.5077, 0.3379], ["Si", 0.502, 0.2545, 0.33], ["Si", 0.7556, 0.0081, 0.3284], ["Si", 0.504, 0.7542, 0.3346], ["Si", 0.7498, 0.5039, 0.3297], ["Si", 0.125, 0.125, 0.2895], ["Si", 0.375, 0.375, 0.2895], ["Si", 0.125, 0.625, 0.2895], ["Si", 0.375, 0.875, 0.2895], ["Si", 0.625, 0.125, 0.2895], ["Si", 0.875, 0.375, 0.2895], ["Si", 0.625, 0.625, 0.2895], ["Si", 0.875, 0.875, 0.2895], ["Si", 0.0, 0.0, 0.2482], ["Si", 0.25, 0.25, 0.2482], ["Si", 0.0, 0.5, 0.2482], ["Si", 0.25, 0.75, 0.2482], ["Si", 0.5, 0.0, 0.2482], ["Si", 0.75, 0.25, 0.2482], ["Si", 0.5, 0.5, 0.2482], ["Si", 0.75, 0.75, 0.2482], ["Si", 0.125, 0.375, 0.2068], ["Si", 0.375, 0.125, 0.2068], ["Si", 0.125, 0.875, 0.2068], ["Si", 0.375, 0.625, 0.2068], ["Si", 0.625, 0.375, 0.2068], ["Si", 0.875, 0.125, 0.2068], ["Si", 0.625, 0.875, 0.2068], ["Si", 0.875, 0.625, 0.2068], ["Si", 0.0, 0.25, 0.1654], ["Si", 0.25, 0.0, 0.1654], ["Si", 0.0, 0.75, 0.1654], ["Si", 0.25, 0.5, 0.1654], ["Si", 0.5, 0.25, 0.1654], ["Si", 0.75, 0.0, 0.1654], ["Si", 0.5, 0.75, 0.1654], ["Si", 0.75, 0.5, 0.1654], ["Si", 0.125, 0.125, 0.1241], ["Si", 0.375, 0.375, 0.1241], ["Si", 0.125, 0.625, 0.1241], ["Si", 0.375, 0.875, 0.1241], ["Si", 0.625, 0.125, 0.1241], ["Si", 0.875, 0.375, 0.1241], ["Si", 0.625, 0.625, 0.1241], ["Si", 0.875, 0.875, 0.1241], ["Si", 0.0014, 0.001, 0.082], ["Si", 0.243, 0.2495, 0.0816], ["Si", 0.9952, 0.5011, 0.0825], ["Si", 0.2508, 0.7506, 0.0814], ["Si", 0.4935, 0.9986, 0.0848], ["Si", 0.7558, 0.2462, 0.0826], ["Si", 0.4968, 0.5038, 0.0843], ["Si", 0.748, 0.7511, 0.0805], ["Si", 0.1144, 0.3797, 0.0392], ["Si", 0.3593, 0.1076, 0.044], ["Si", 0.1332, 0.8843, 0.0403], ["Si", 0.3739, 0.6223, 0.0398], ["Si", 0.6227, 0.3736, 0.0473], ["Si", 0.8757, 0.1208, 0.0373], ["Si", 0.6066, 0.8738, 0.0412], ["Si", 0.8614, 0.6101, 0.0396], ["Si", 0.9918, 0.2535, 0.9904], ["Si", 0.1768, 0.0363, 0.9818], ["Si", 0.9982, 0.7385, 0.0058], ["Si", 0.2904, 0.4556, 0.0017], ["Si", 0.4997, 0.2364, 0.0121], ["Si", 0.6906, 0.0273, 0.9996], ["Si", 0.5076, 0.7291, 0.9955], ["Si", 0.7029, 0.5019, 0.9959], ["Al", 0.4068, 0.6304, 0.5447], ["N", 0.7438, 0.9513, 0.956], ["N", 0.3995, 0.3781, 0.4467], ["Al", 0.2842, 0.9395, 0.7112], ["Al", 0.2499, 0.7291, 0.8607], ["N", 0.1429, 0.566, 0.6228], ["N", 0.1148, 0.3565, 0.5095], ["Al", 0.5292, 0.8955, 0.8551], ["Al", 0.7395, 0.0539, 0.7044], ["Al", 0.9666, 0.7525, 0.8438], ["Al", 0.6943, 0.0219, 0.5646], ["N", 0.4227, 0.7516, 0.8413], ["Al", 0.1023, 0.5543, 0.9346], ["N", 0.4873, 0.7275, 0.7462], ["Al", 0.936, 0.0747, 0.7696], ["N", 0.9424, 0.5694, 0.465], ["N", 0.7254, 0.6863, 0.5275], ["Al", 0.4849, 0.4173, 0.5927], ["N", 0.9758, 0.8454, 0.5167], ["Al", 0.1356, 0.8248, 0.7763], ["Al", 0.1061, 0.1799, 0.8431], ["Al", 0.6536, 0.0404, 0.7788], ["Al", 0.1163, 0.9201, 0.5423], ["Al", 0.2544, 0.5279, 0.7717], ["N", 0.2358, 0.6927, 0.7676], ["Al", 0.271, 0.7472, 0.4959], ["Al", 0.3344, 0.1902, 0.6334], ["N", 0.9473, 0.405, 0.612], ["N", 0.1951, 0.5714, 0.8783], ["Al", 0.2286, 0.3509, 0.7129], ["N", 0.4067, 0.4529, 0.5419], ["Al", 0.629, 0.2129, 0.6319], ["Al", 0.7072, 0.3227, 0.7243], ["N", 0.2305, 0.4545, 0.9524], ["Al", 0.2752, 0.2754, 0.9543], ["Al", 0.8121, 0.828, 0.5376], ["Al", 0.9801, 0.9356, 0.7008], ["Al", 0.8944, 0.9248, 0.9833], ["N", 0.4752, 0.249, 0.6058], ["Al", 0.8364, 0.0031, 0.6293], ["N", 0.4638, 0.9965, 0.8954], ["N", 0.1959, 0.2515, 0.6083], ["Al", 0.0702, 0.8231, 0.9284], ["N", 0.6518, 0.574, 0.81], ["Al", 0.4361, 0.1227, 0.8187], ["Al", 0.7115, 0.3184, 0.5483], ["N", 0.2671, 0.7763, 0.6794], ["Al", 0.7265, 0.2586, 0.9467], ["Al", 0.5459, 0.5704, 0.7647], ["N", 0.2577, 0.1669, 0.4647], ["N", 0.1724, 0.8542, 0.5909], ["N", 0.1354, 0.4138, 0.7602], ["Al", 0.5153, 0.3196, 0.8849], ["N", 0.0738, 0.1566, 0.7871], ["N", 0.4807, 0.5026, 0.8911], ["N", 0.7312, 0.1887, 0.5851], ["Al", 0.0342, 0.1567, 0.6791], ["Al", 0.2103, 0.9112, 0.6416], ["N", 0.7218, 0.3328, 0.663], ["Al", 0.7696, 0.4856, 0.472], ["Al", 0.9271, 0.0142, 0.503], ["Al", 0.4715, 0.3422, 0.7837], ["N", 0.6187, 0.1604, 0.983], ["Al", 0.6386, 0.1062, 0.4851], ["Al", 0.7536, 0.7852, 0.636], ["N", 0.5944, 0.504, 0.4679], ["N", 0.7323, 0.4251, 0.9524], ["Al", 0.4728, 0.9017, 0.5091], ["Al", 0.7075, 0.2273, 0.846], ["N", 0.7043, 0.9174, 0.7408], ["O", 0.6846, 0.7246, 0.4433], ["Al", 0.5115, 0.9684, 0.6522], ["N", 0.8367, 0.3759, 0.4334], ["N", 0.4064, 0.4971, 0.797], ["Al", 0.3166, 0.0094, 0.4634], ["Al", 0.5564, 0.6276, 0.9258], ["N", 0.3515, 0.281, 0.903], ["N", 0.0418, 0.9703, 0.959], ["N", 0.6872, 0.9235, 0.8778], ["Al", 0.1107, 0.1848, 0.4922], ["Al", 0.4481, 0.4309, 0.6901], ["N", 0.662, 0.0589, 0.653], ["N", 0.9158, 0.5905, 0.8326], ["N", 0.0835, 0.3208, 0.6854], ["N", 0.3726, 0.2673, 0.6869], ["N", 0.5628, 0.4218, 0.7357], ["N", 0.1267, 0.189, 0.9695], ["N", 0.9302, 0.8217, 0.8952], ["N", 0.0762, 0.6921, 0.9639], ["Al", 0.3358, 0.6863, 0.7224], ["Al", 0.5668, 0.8468, 0.7157], ["N", 0.9516, 0.1341, 0.6284], ["Al", 0.7957, 0.5079, 0.9069], ["Al", 0.3143, 0.4609, 0.9012], ["Al", 0.8073, 0.4683, 0.8095], ["N", 0.456, 0.7306, 0.5012], ["Al", 0.4999, 0.1648, 0.5582], ["N", 0.8636, 0.8799, 0.6666], ["Al", 0.3554, 0.9071, 0.5786], ["Al", 0.8299, 0.9616, 0.8497], ["N", 0.6047, 0.6133, 0.9812], ["N", 0.5803, 0.2464, 0.516], ["N", 0.516, 0.9956, 0.5557], ["Al", 0.022, 0.3228, 0.7881], ["Al", 0.2101, 0.6838, 0.5886], ["N", 0.4513, 0.984, 0.7063], ["Al", 0.9492, 0.5589, 0.6372], ["N", 0.0219, 0.0671, 0.8738], ["N", 0.9862, 0.8945, 0.756], ["Al", 0.4007, 0.8327, 0.7876], ["N", 0.7092, 0.6591, 0.8978], ["N", 0.6608, 0.1543, 0.4323], ["N", 0.2884, 0.9142, 0.517], ["N", 0.6365, 0.1657, 0.7371], ["N", 0.1187, 0.8133, 0.8315], ["Al", 0.6102, 0.6726, 0.4865], ["N", 0.8202, 0.4292, 0.5236], ["N", 0.3563, 0.0066, 0.6264], ["N", 0.0015, 0.5823, 0.6912], ["N", 0.8668, 0.3834, 0.7606], ["Al", 0.9968, 0.7469, 0.4682], ["Al", 0.7583, 0.5605, 0.5627], ["N", 0.3023, 0.5186, 0.7076], ["N", 0.5813, 0.8026, 0.6586], ["Al", 0.7496, 0.6753, 0.8406], ["N", 0.3725, 0.198, 0.7705], ["N", 0.967, 0.4844, 0.9107], ["N", 0.7574, 0.0083, 0.5124], ["Al", 0.9316, 0.3292, 0.89], ["Al", 0.8521, 0.2758, 0.6237], ["Al", 0.0098, 0.1038, 0.9271], ["Al", 0.3393, 0.1102, 0.8978], ["N", 0.4605, 0.7653, 0.9473], ["N", 0.392, 0.7277, 0.591], ["N", 0.4976, 0.0065, 0.4652], ["N", 0.1373, 0.004, 0.6837], ["Al", 0.999, 0.4431, 0.7213], ["N", 0.23, 0.6268, 0.5346], ["Al", 0.236, 0.4572, 0.5277], ["Al", 0.0691, 0.1634, 0.5877], ["Al", 0.1515, 0.9522, 0.8622], ["N", 0.0475, 0.337, 0.8462], ["N", 0.513, 0.9753, 0.8052], ["Al", 0.1082, 0.3848, 0.6287], ["Al", 0.0445, 0.5065, 0.8589], ["N", 0.2628, 0.0917, 0.844], ["N", 0.3017, 0.0435, 0.9511], ["N", 0.7759, 0.8944, 0.5893], ["N", 0.9038, 0.8555, 0.4322], ["Al", 0.6218, 0.0383, 0.9139], ["Al", 0.9773, 0.4456, 0.5046], ["Al", 0.472, 0.6882, 0.6378], ["Al", 0.4927, 0.3829, 0.4954], ["N", 0.8232, 0.8146, 0.8188], ["Al", 0.4628, 0.1522, 0.7225], ["N", 0.7904, 0.6189, 0.6211], ["N", 0.6477, 0.4428, 0.5812], ["Al", 0.365, 0.8935, 0.9293], ["Al", 0.6812, 0.4854, 0.6355], ["N", 0.54, 0.2605, 0.8299], ["N", 0.9054, 0.0998, 0.7143], ["N", 0.1621, 0.7403, 0.4547], ["N", 0.6487, 0.2024, 0.9005], ["Al", 0.2338, 0.0994, 0.7815], ["Al", 0.4861, 0.5821, 0.8394], ["Al", 0.1621, 0.618, 0.6763], ["N", 0.2636, 0.9379, 0.7668], ["N", 0.5052, 0.5174, 0.6438], ["Al", 0.7687, 0.8184, 0.9133], ["N", 0.904, 0.2316, 0.9421], ["N", 0.3867, 0.3302, 0.9928], ["N", 0.2214, 0.8484, 0.9019], ["N", 0.7939, 0.0916, 0.8121], ["Al", 0.8318, 0.8379, 0.7649], ["N", 0.7895, 0.3743, 0.8594], ["N", 0.002, 0.0857, 0.4591], ["N", 0.0579, 0.086, 0.5387]]}, "structure_after_r2scan": {"lattice_angstrom": [[10.88, 0.0, 0.0], [0.0, 10.88, 0.0], [0.0, 0.0, 32.882]], "sites_fractional": [["Si", 0.9762, 0.9891, 0.4174], ["Si", 0.2988, 0.2607, 0.4267], ["Si", 0.9544, 0.4764, 0.4173], ["Si", 0.2517, 0.8054, 0.4171], ["Si", 0.5508, 0.0397, 0.4145], ["Si", 0.7564, 0.253, 0.4069], ["Si", 0.5022, 0.4752, 0.4218], ["Si", 0.779, 0.7779, 0.4101], ["Si", 0.1337, 0.3741, 0.3838], ["Si", 0.3876, 0.1328, 0.3748], ["Si", 0.122, 0.8919, 0.3694], ["Si", 0.3801, 0.6395, 0.3808], ["Si", 0.6223, 0.3802, 0.369], ["Si", 0.8838, 0.1243, 0.3682], ["Si", 0.6362, 0.8873, 0.3709], ["Si", 0.8755, 0.6237, 0.3701], ["Si", 0.0139, 0.2574, 0.3335], ["Si", 0.2575, 0.0097, 0.3316], ["Si", 0.0032, 0.7527, 0.331], ["Si", 0.2531, 0.5047, 0.3374], ["Si", 0.5013, 0.2518, 0.3299], ["Si", 0.7549, 0.0056, 0.3285], ["Si", 0.5038, 0.7527, 0.3338], ["Si", 0.75, 0.5028, 0.3296], ["Si", 0.125, 0.125, 0.2895], ["Si", 0.375, 0.375, 0.2895], ["Si", 0.125, 0.625, 0.2895], ["Si", 0.375, 0.875, 0.2895], ["Si", 0.625, 0.125, 0.2895], ["Si", 0.875, 0.375, 0.2895], ["Si", 0.625, 0.625, 0.2895], ["Si", 0.875, 0.875, 0.2895], ["Si", 0.0, 0.0, 0.2482], ["Si", 0.25, 0.25, 0.2482], ["Si", 0.0, 0.5, 0.2482], ["Si", 0.25, 0.75, 0.2482], ["Si", 0.5, 0.0, 0.2482], ["Si", 0.75, 0.25, 0.2482], ["Si", 0.5, 0.5, 0.2482], ["Si", 0.75, 0.75, 0.2482], ["Si", 0.125, 0.375, 0.2068], ["Si", 0.375, 0.125, 0.2068], ["Si", 0.125, 0.875, 0.2068], ["Si", 0.375, 0.625, 0.2068], ["Si", 0.625, 0.375, 0.2068], ["Si", 0.875, 0.125, 0.2068], ["Si", 0.625, 0.875, 0.2068], ["Si", 0.875, 0.625, 0.2068], ["Si", 0.0, 0.25, 0.1654], ["Si", 0.25, 0.0, 0.1654], ["Si", 0.0, 0.75, 0.1654], ["Si", 0.25, 0.5, 0.1654], ["Si", 0.5, 0.25, 0.1654], ["Si", 0.75, 0.0, 0.1654], ["Si", 0.5, 0.75, 0.1654], ["Si", 0.75, 0.5, 0.1654], ["Si", 0.125, 0.125, 0.1241], ["Si", 0.375, 0.375, 0.1241], ["Si", 0.125, 0.625, 0.1241], ["Si", 0.375, 0.875, 0.1241], ["Si", 0.625, 0.125, 0.1241], ["Si", 0.875, 0.375, 0.1241], ["Si", 0.625, 0.625, 0.1241], ["Si", 0.875, 0.875, 0.1241], ["Si", 0.0019, 0.0003, 0.0816], ["Si", 0.2395, 0.2499, 0.0815], ["Si", 0.9956, 0.5008, 0.082], ["Si", 0.2525, 0.7503, 0.0806], ["Si", 0.4996, 0.991, 0.0851], ["Si", 0.7556, 0.2449, 0.0823], ["Si", 0.4968, 0.5028, 0.0838], ["Si", 0.7494, 0.7487, 0.0799], ["Si", 0.1146, 0.379, 0.0379], ["Si", 0.3737, 0.1152, 0.0478], ["Si", 0.134, 0.8854, 0.0395], ["Si", 0.3739, 0.6199, 0.0383], ["Si", 0.6242, 0.373, 0.0469], ["Si", 0.8742, 0.1183, 0.0362], ["Si", 0.6079, 0.8684, 0.0393], ["Si", 0.8618, 0.6073, 0.038], ["Si", 0.9933, 0.248, 0.9897], ["Si", 0.175, 0.0261, 0.9805], ["Si", 0.9956, 0.7379, 0.0034], ["Si", 0.2903, 0.4521, 0.0005], ["Si", 0.5032, 0.238, 0.0104], ["Si", 0.6883, 0.0236, 0.9981], ["Si", 0.509, 0.7215, 0.9938], ["Si", 0.7069, 0.497, 0.9948], ["Al", 0.4111, 0.6191, 0.5431], ["N", 0.7434, 0.949, 0.9536], ["N", 0.4036, 0.3694, 0.4451], ["Al", 0.287, 0.9271, 0.7092], ["Al", 0.2491, 0.7208, 0.8594], ["N", 0.1471, 0.5535, 0.6201], ["N", 0.1195, 0.3474, 0.5078], ["Al", 0.5233, 0.8834, 0.8536], ["Al", 0.7411, 0.044, 0.7029], ["Al", 0.9664, 0.7455, 0.8401], ["Al", 0.6999, 0.0098, 0.5628], ["N", 0.4211, 0.7397, 0.8396], ["Al", 0.101, 0.548, 0.9327], ["N", 0.4892, 0.714, 0.744], ["Al", 0.9406, 0.0615, 0.7681], ["N", 0.9451, 0.5607, 0.4642], ["N", 0.7322, 0.6724, 0.5261], ["Al", 0.49, 0.4046, 0.591], ["N", 0.9802, 0.8363, 0.5151], ["Al", 0.1379, 0.813, 0.7742], ["Al", 0.1189, 0.1772, 0.8414], ["Al", 0.6539, 0.0261, 0.7768], ["Al", 0.1226, 0.9099, 0.5405], ["Al", 0.2562, 0.5157, 0.7698], ["N", 0.2398, 0.6812, 0.7662], ["Al", 0.276, 0.7371, 0.4944], ["Al", 0.3387, 0.1786, 0.6316], ["N", 0.9524, 0.3916, 0.6091], ["N", 0.1953, 0.564, 0.8769], ["Al", 0.2312, 0.339, 0.7108], ["N", 0.4107, 0.4416, 0.5404], ["Al", 0.6344, 0.1995, 0.6301], ["Al", 0.7094, 0.311, 0.7225], ["N", 0.23, 0.4499, 0.951], ["Al", 0.2744, 0.2715, 0.9534], ["Al", 0.8178, 0.8154, 0.5363], ["Al", 0.984, 0.9237, 0.6988], ["Al", 0.8931, 0.9298, 0.9834], ["N", 0.4806, 0.2359, 0.6041], ["Al", 0.8411, 0.9893, 0.628], ["N", 0.4616, 0.987, 0.894], ["N", 0.2013, 0.2403, 0.6057], ["Al", 0.065, 0.8209, 0.9249], ["N", 0.6526, 0.5602, 0.8085], ["Al", 0.438, 0.1096, 0.817], ["Al", 0.7161, 0.3053, 0.5467], ["N", 0.2685, 0.7641, 0.6776], ["Al", 0.7288, 0.2508, 0.945], ["Al", 0.5469, 0.5573, 0.7632], ["N", 0.2625, 0.1567, 0.464], ["N", 0.1789, 0.8437, 0.5889], ["N", 0.1381, 0.4019, 0.7574], ["Al", 0.5139, 0.3078, 0.8833], ["N", 0.0781, 0.1456, 0.7856], ["N", 0.4817, 0.4912, 0.8895], ["N", 0.7363, 0.176, 0.5832], ["Al", 0.0372, 0.1442, 0.6775], ["Al", 0.2141, 0.8998, 0.6397], ["N", 0.7263, 0.3199, 0.6611], ["Al", 0.7741, 0.4767, 0.4714], ["Al", 0.9318, 0.005, 0.5022], ["Al", 0.4731, 0.3295, 0.782], ["N", 0.6202, 0.1587, 0.9826], ["Al", 0.6426, 0.0951, 0.4836], ["Al", 0.7588, 0.7718, 0.6341], ["N", 0.5992, 0.4955, 0.4664], ["N", 0.7316, 0.4174, 0.951], ["Al", 0.4772, 0.8914, 0.5074], ["Al", 0.7087, 0.215, 0.8448], ["N", 0.7058, 0.9058, 0.738], ["O", 0.6851, 0.726, 0.4437], ["Al", 0.5162, 0.956, 0.6504], ["N", 0.839, 0.3691, 0.4312], ["N", 0.4083, 0.4848, 0.795], ["Al", 0.3209, 0.9988, 0.4619], ["Al", 0.5597, 0.6164, 0.9245], ["N", 0.3487, 0.272, 0.9018], ["N", 0.0399, 0.9645, 0.9573], ["N", 0.6798, 0.9067, 0.876], ["Al", 0.1148, 0.176, 0.4911], ["Al", 0.4508, 0.4188, 0.6884], ["N", 0.6676, 0.0456, 0.651], ["N", 0.9184, 0.5813, 0.8299], ["N", 0.0866, 0.3082, 0.6831], ["N", 0.375, 0.2558, 0.6849], ["N", 0.5649, 0.4091, 0.7339], ["N", 0.1301, 0.1815, 0.9703], ["N", 0.9257, 0.8247, 0.89], ["N", 0.0662, 0.6888, 0.9602], ["Al", 0.3373, 0.6738, 0.7203], ["Al", 0.5683, 0.834, 0.7139], ["N", 0.9556, 0.121, 0.6265], ["Al", 0.7984, 0.4971, 0.906], ["Al", 0.3145, 0.4543, 0.9002], ["Al", 0.8106, 0.4562, 0.8078], ["N", 0.4602, 0.7204, 0.5], ["Al", 0.505, 0.1526, 0.5566], ["N", 0.8717, 0.8632, 0.6641], ["Al", 0.3607, 0.8948, 0.5771], ["Al", 0.8164, 0.9401, 0.8462], ["N", 0.6108, 0.6102, 0.9798], ["N", 0.5839, 0.2352, 0.5143], ["N", 0.5213, 0.9839, 0.5538], ["Al", 0.0252, 0.312, 0.786], ["Al", 0.2155, 0.6734, 0.5869], ["N", 0.4543, 0.9716, 0.7042], ["Al", 0.9529, 0.5454, 0.6347], ["N", 0.0434, 0.071, 0.8749], ["N", 0.9886, 0.8815, 0.7538], ["Al", 0.3994, 0.8165, 0.7856], ["N", 0.713, 0.6476, 0.8961], ["N", 0.6624, 0.1468, 0.4304], ["N", 0.2935, 0.9045, 0.5152], ["N", 0.6388, 0.1536, 0.7352], ["N", 0.1197, 0.8071, 0.8294], ["Al", 0.6145, 0.663, 0.4858], ["N", 0.8249, 0.4155, 0.5219], ["N", 0.3613, 0.9947, 0.6244], ["N", 0.0049, 0.5691, 0.6885], ["N", 0.8698, 0.3718, 0.7585], ["Al", 0.0011, 0.7374, 0.467], ["Al", 0.7632, 0.5466, 0.5615], ["N", 0.3046, 0.5069, 0.7054], ["N", 0.5858, 0.79, 0.6568], ["Al", 0.751, 0.6612, 0.8389], ["N", 0.3755, 0.1855, 0.7683], ["N", 0.9687, 0.4747, 0.9081], ["N", 0.7621, 0.9981, 0.5105], ["Al", 0.9363, 0.3187, 0.8869], ["Al", 0.8567, 0.2627, 0.6218], ["Al", 0.0175, 0.1024, 0.9267], ["Al", 0.3383, 0.1009, 0.8971], ["N", 0.461, 0.7544, 0.9451], ["N", 0.3968, 0.716, 0.5893], ["N", 0.5016, 0.9971, 0.4638], ["N", 0.1411, 0.993, 0.6815], ["Al", 0.0021, 0.4308, 0.7189], ["N", 0.235, 0.6163, 0.5328], ["Al", 0.24, 0.4465, 0.5272], ["Al", 0.0733, 0.1522, 0.5862], ["Al", 0.1559, 0.9473, 0.8601], ["N", 0.0529, 0.3314, 0.8431], ["N", 0.5137, 0.9616, 0.8032], ["Al", 0.1127, 0.3717, 0.627], ["Al", 0.0464, 0.499, 0.8567], ["N", 0.271, 0.0822, 0.841], ["N", 0.3017, 0.0312, 0.951], ["N", 0.7806, 0.8823, 0.5875], ["N", 0.9073, 0.8486, 0.4301], ["Al", 0.6213, 0.0262, 0.9116], ["Al", 0.9819, 0.4361, 0.5038], ["Al", 0.4782, 0.6748, 0.6357], ["Al", 0.4972, 0.3724, 0.4942], ["N", 0.8193, 0.7991, 0.8147], ["Al", 0.465, 0.1398, 0.7206], ["N", 0.794, 0.6053, 0.619], ["N", 0.6524, 0.4293, 0.5793], ["Al", 0.3645, 0.8831, 0.9282], ["Al", 0.6848, 0.4717, 0.6337], ["N", 0.5409, 0.2484, 0.8284], ["N", 0.9083, 0.0864, 0.7125], ["N", 0.1656, 0.7315, 0.4533], ["N", 0.6485, 0.1915, 0.8992], ["Al", 0.2375, 0.0861, 0.7795], ["Al", 0.4864, 0.57, 0.8378], ["Al", 0.1654, 0.6057, 0.6738], ["N", 0.2661, 0.9251, 0.7644], ["N", 0.5093, 0.5044, 0.6417], ["Al", 0.7669, 0.8094, 0.9119], ["N", 0.908, 0.2271, 0.9407], ["N", 0.3892, 0.329, 0.9905], ["N", 0.2205, 0.8412, 0.9001], ["N", 0.7939, 0.0764, 0.8107], ["Al", 0.8333, 0.826, 0.7616], ["N", 0.793, 0.361, 0.8571], ["N", 0.0049, 0.0787, 0.4581], ["N", 0.0633, 0.0751, 0.5372]]}, "definitions": "The barrier for holes is the channel's valence edge less the insulator's, and that for electrons is the insulator's conduction edge less the channel's. By our own rule, the glass's valence edge passes over one filled level for every 20 anions, which in oxides usually puts it 0.2 to 0.7 eV under the highest, and with nitrogen can put it further. Its conduction edge passes over up to as many empty levels that are spread over fewer than ten atoms.", "run_times": ["r²SCAN and HSE06 on the channel's crystal in our DFT code (8 atoms): 26 s on 16 vCPUs (Intel Xeon).", "melt, quench and vibrations of the glass with PET-MAD, 6 runs (142 atoms): 3,089 to 3,964 s each on 4 vCPUs (AMD EPYC).", "r²SCAN relaxation of the glass in our DFT code, 6 runs (142 atoms): 77 to 174 s each on 16 vCPUs (AMD EPYC, Intel Xeon).", "levels of the glass in our DFT code, once with HSE06 and twice with dielectric-dependent PBE0, 6 runs (142 atoms): 147 to 551 s each on 16 vCPUs (AMD EPYC, Intel Xeon).", "melt and quench of the insulator on the channel with PET-MAD, 10 runs (265 atoms): 791 to 3,339 s each on 16 vCPUs (AMD EPYC, Intel Xeon).", "r²SCAN relaxation of the stack in our DFT code, 10 runs (265 atoms): 75 to 267 s each on 16 vCPUs (AMD EPYC, Intel Xeon)."]}